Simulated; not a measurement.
{"material": "amorphous SiO₂/largely crystalline HfO₂ with an oxide layer of 50% Be and 50% Nb", "family": "dipole layers between amorphous silica and largely crystalline hafnia", "design": {"dopant": "Nb", "codopant": "Be", "share": 50}, "added_cations_1e14_per_cm2": {"Be": 3.63, "Nb": 3.63}, "method": "Learned potentials made this structure. NEP89 quenched the two films, and PET-MAD relaxed them, and then, with every mass set to 25 u, melted the middle of the stack at 5000 K, held it at 3200 K for 4.5 ps, cooled it to 1400 K in 9 ps and then to 100 K, and relaxed it. r²SCAN at 500 eV (PAW, Γ point, dipole correction) then relaxed it for up to 12 steps, towards 0.12 eV/Å. Atoms tagged 0 stayed where the potentials put them, and those tagged 2 moved as one body. The undoped stacks' and crystalline oxides' values were calculated beforehand in the DFT code, with the same PAW files. A threshold shift is the vacuum step of a blank, which is the same stack with a layer of HfO₂, less this stack's.", "check_against_measurements": "This method missed its check: for six elements, differences between mean shifts were 0.32 V off, where 0.25 was allowed and predicting no change gives 0.44. That supports a large change's direction, and not its size. The other quantities are unchecked. No measured shift was compared for Be. No measured shift was compared for Nb.", "limits": "There is no silicon channel, gate metal or fixed charge, and the layer was put at the interface by hand. The potentials have no explicit long-range electrostatics. PET-MAD's energies favour large dipoles more than r²SCAN's do, so it probably exaggerates differences between layers. The slab's free faces can set its gap. The melt's height is fixed by an assumed volume for each oxide, which the added thickness mostly repeats.", "note": "This is one small glass. Its step scatters from glass to glass by 0.6 to 1.2 V, depending on the layer, so only the mean of many is a prediction. A state's shares are as the DFT code divides it among the atoms, and another division would give other shares.", "zero_of_the_shifts": "The blank only adds HfO₂ to HfO₂, which should shift nothing, yet its vacuum step lies 0.26 ± 0.05 V from that of the stack with no layer, for an unknown cause. So the zero of these shifts is unsure by about that much, and those from the blank were mostly more negative than the measured ones. This layer's mean shift is negative from the blank and positive from the stack with no layer, so the calculation doesn't show which way it moves a threshold.", "threshold_shift_of_all_cells_V": {"mean": -0.103, "standard_error": 0.074, "cells": 126, "mean_from_the_stack_with_no_layer": 0.166}, "r2SCAN": {"vacuum_step_hafnia_less_silica_eV": -2.535, "slab_gap_eV": 3.132, "highest_filled_state_shares": {"O": 0.94, "Si": 0.03, "Hf": 0.0, "Be": 0.02, "Nb": 0.0}, "lowest_empty_state_shares": {"O": 0.33, "Si": 0.0, "Hf": 0.07, "Be": 0.0, "Nb": 0.6}, "threshold_shift_V": 1.259, "largest_force_left_eV_per_angstrom": 0.109, "dopants": {"Be": {"effective_coordination_number": 2.6, "oxygen_bond_angstrom": 1.508, "share_of_its_oxygens_on_Si": 0.5, "share_of_its_oxygens_on_Hf": 0.6}, "Nb": {"effective_coordination_number": 5.26, "oxygen_bond_angstrom": 1.957, "share_of_its_oxygens_on_Si": 0.3, "share_of_its_oxygens_on_Hf": 0.78}}, "Si_O_Si_bridges": 41, "oxygens_on_one_Si": 14, "O_O_bonds": 0}, "structure_from_the_learned_potentials": {"cell_angstrom": [10.5, 10.5, 29.0], "elements": "O O O O O O Si O Si Si Si O O O O O Si Si Si O O O O O O Si Si Si O O O Si O O O O Si O O O O Si O O O O Si Si O O Si Si O O Si O O O O O Si Si Si Si O O O Si O O O Si O O Hf O O Hf Hf Hf O O O Hf O O O O Hf O O O Hf O O Hf O O O O Hf O Hf O O Hf O O O O O O Hf Hf Hf O Hf Hf O O O Hf Hf O Hf O O O Hf O Hf O O O O O O O O Hf Hf O O Hf O O O O Be O O Nb Be O Nb Nb O Be O Nb Be O O O O O", "tags": "0100011001001011101011011001110111101000011011110111000011000001101010102222111211211221221221212221112212222111221111111222111212112121212222111111111111111111111111", "positions_angstrom": [[2.609, 7.785, 8.387], [9.34, 4.233, 9.826], [5.663, 5.964, 8.604], [4.306, 8.141, 6.439], [8.296, 1.01, 6.276], [7.164, 4.455, 11.336], [8.043, 0.362, 11.13], [8.242, 5.737, 7.599], [5.286, 4.387, 8.538], [9.489, 4.813, 13.336], [10.488, 8.053, 6.553], [6.395, 3.799, 7.528], [3.113, 1.687, 12.757], [2.153, 3.563, 5.819], [5.408, 3.482, 9.88], [1.327, 9.964, 9.445], [1.571, 4.957, 12.02], [8.825, 5.439, 6.113], [1.276, 8.309, 9.209], [3.838, 4.085, 7.876], [4.708, 0.819, 10.5], [9.216, 5.75, 12.006], [0.274, 1.742, 6.109], [7.563, 1.908, 10.872], [10.298, 0.302, 13.814], [6.728, 1.001, 6.606], [0.624, 3.317, 6.353], [0.692, 0.906, 14.975], [7.853, 6.57, 9.89], [6.985, 10.013, 10.221], [6.477, 1.127, 8.234], [5.749, 0.196, 9.394], [0.438, 4.152, 12.914], [3.308, 8.232, 14.133], [2.664, 4.789, 14.844], [6.797, 8.0, 7.623], [0.362, 3.699, 9.525], [1.538, 8.068, 6.035], [9.853, 0.628, 8.303], [2.889, 5.972, 6.364], [6.051, 10.086, 6.182], [9.267, 9.582, 13.454], [0.671, 2.146, 9.972], [4.785, 4.361, 5.459], [4.654, 10.015, 15.666], [1.298, 4.706, 10.427], [4.487, 1.158, 12.099], [0.199, 0.613, 9.656], [9.567, 6.902, 5.815], [9.61, 0.188, 10.773], [4.515, 9.269, 14.17], [8.416, 5.268, 10.696], [9.976, 4.324, 5.783], [4.895, 9.647, 8.503], [7.15, 6.618, 8.416], [6.222, 2.207, 5.622], [5.545, 2.417, 12.333], [1.068, 7.648, 10.614], [7.487, 4.775, 5.35], [0.604, 3.731, 7.907], [3.409, 4.463, 6.342], [5.507, 8.925, 7.185], [6.265, 3.812, 5.908], [6.417, 3.055, 11.094], [2.134, 0.174, 15.322], [0.049, 7.833, 8.205], [8.018, 10.285, 12.655], [2.859, 7.511, 6.803], [8.48, 3.618, 13.653], [9.984, 9.557, 6.204], [4.735, 10.274, 12.923], [9.77, 0.587, 6.696], [8.976, 3.655, 21.636], [1.983, 8.906, 21.643], [7.227, 10.319, 22.122], [3.727, 1.26, 23.65], [0.148, 2.326, 19.704], [3.472, 0.8, 16.885], [2.06, 3.232, 19.553], [5.478, 2.407, 23.224], [5.263, 1.752, 17.58], [0.282, 7.588, 19.947], [3.732, 8.951, 23.601], [9.119, 8.672, 19.521], [3.8, 9.631, 19.906], [1.98, 6.184, 21.834], [7.229, 6.51, 23.646], [3.745, 4.758, 19.992], [7.228, 5.069, 22.12], [1.979, 3.656, 21.639], [2.143, 4.559, 18.009], [5.482, 3.653, 21.637], [3.728, 10.319, 22.125], [6.504, 3.299, 15.675], [8.978, 8.904, 21.64], [7.025, 6.036, 18.23], [0.23, 6.51, 23.648], [5.477, 0.932, 21.836], [7.229, 1.261, 23.646], [2.238, 9.592, 17.577], [9.59, 7.346, 15.802], [9.444, 5.856, 14.557], [8.978, 2.407, 23.221], [3.73, 3.702, 23.595], [0.837, 8.364, 15.383], [1.981, 7.655, 23.226], [1.979, 0.934, 21.835], [0.228, 1.262, 23.648], [3.73, 6.508, 23.646], [8.956, 10.21, 18.228], [5.111, 6.994, 18.725], [6.064, 9.535, 17.774], [0.229, 10.32, 22.124], [3.729, 5.069, 22.12], [0.448, 6.112, 18.416], [7.146, 10.136, 19.989], [5.319, 3.318, 19.553], [2.148, 6.749, 14.872], [0.229, 4.772, 19.964], [2.384, 6.998, 18.803], [3.727, 2.184, 19.749], [5.479, 7.656, 23.222], [1.979, 2.406, 23.224], [0.228, 8.952, 23.599], [5.638, 8.743, 19.572], [1.858, 1.704, 17.935], [7.142, 4.832, 19.96], [8.978, 0.931, 21.833], [1.974, 8.833, 19.492], [5.477, 8.904, 21.637], [7.206, 0.847, 18.126], [7.442, 7.538, 19.517], [5.479, 6.181, 21.831], [0.374, 10.169, 19.81], [7.226, 8.952, 23.596], [0.76, 6.156, 16.41], [7.229, 3.703, 23.598], [7.107, 2.341, 19.543], [0.226, 3.703, 23.595], [0.228, 5.071, 22.121], [8.979, 7.656, 23.225], [8.98, 6.183, 21.834], [7.41, 7.366, 16.607], [8.89, 3.603, 19.482], [10.064, 8.408, 12.77], [9.714, 7.68, 17.798], [1.084, 2.446, 14.74], [8.602, 8.94, 14.862], [0.592, 7.594, 12.022], [5.96, 8.492, 14.314], [1.502, 6.442, 12.786], [2.698, 3.135, 14.049], [5.307, 2.68, 16.225], [3.856, 2.381, 15.561], [10.472, 1.029, 18.253], [3.698, 5.768, 17.994], [3.585, 6.599, 16.39], [1.645, 9.398, 16.142], [7.326, 0.373, 16.089], [6.741, 9.142, 15.905], [7.459, 3.375, 14.643], [5.376, 4.632, 17.899], [8.949, 2.196, 17.922], [8.9, 5.133, 18.107], [2.939, 4.204, 12.407], [10.444, 0.658, 16.382]]}, "structure_after_r2SCAN": {"cell_angstrom": [10.5, 10.5, 29.0], "elements": "O O O O O O Si O Si Si Si O O O O O Si Si Si O O O O O O Si Si Si O O O Si O O O O Si O O O O Si O O O O Si Si O O Si Si O O Si O O O O O Si Si Si Si O O O Si O O O Si O O Hf O O Hf Hf Hf O O O Hf O O O O Hf O O O Hf O O Hf O O O O Hf O Hf O O Hf O O O O O O Hf Hf Hf O Hf Hf O O O Hf Hf O Hf O O O Hf O Hf O O O O O O O O Hf Hf O O Hf O O O O Be O O Nb Be O Nb Nb O Be O Nb Be O O O O O", "tags": "0100011001001011101011011001110111101000011011110111000011000001101010102222111211211221221221212221112212222111221111111222111212112121212222111111111111111111111111", "positions_angstrom": [[2.609, 7.785, 8.387], [9.361, 4.209, 9.814], [5.663, 5.964, 8.604], [4.306, 8.141, 6.439], [8.296, 1.01, 6.276], [7.235, 4.472, 11.384], [8.075, 0.38, 11.121], [8.242, 5.737, 7.599], [5.286, 4.387, 8.538], [9.705, 4.762, 13.271], [10.488, 8.053, 6.553], [6.395, 3.799, 7.528], [3.139, 1.694, 12.63], [2.153, 3.563, 5.819], [5.453, 3.519, 9.893], [1.346, 9.967, 9.427], [1.739, 5.0, 11.898], [8.825, 5.439, 6.113], [1.282, 8.318, 9.186], [3.838, 4.085, 7.876], [4.738, 0.876, 10.445], [9.375, 5.705, 11.963], [0.274, 1.742, 6.109], [7.593, 1.923, 10.88], [10.53, 0.354, 13.642], [6.728, 1.001, 6.606], [0.624, 3.317, 6.353], [0.958, 0.934, 14.794], [7.875, 6.555, 9.892], [6.993, 10.027, 10.245], [6.477, 1.127, 8.234], [5.768, 0.193, 9.378], [0.693, 4.159, 12.865], [3.585, 8.24, 13.965], [2.936, 4.831, 14.707], [6.797, 8.0, 7.623], [0.382, 3.688, 9.509], [1.538, 8.068, 6.035], [9.853, 0.628, 8.303], [2.889, 5.972, 6.364], [6.051, 10.086, 6.182], [9.456, 9.651, 13.354], [0.695, 2.144, 9.974], [4.785, 4.361, 5.459], [4.929, 9.999, 15.549], [1.35, 4.718, 10.348], [4.548, 1.207, 12.032], [0.22, 0.617, 9.636], [9.567, 6.902, 5.815], [9.633, 0.18, 10.749], [4.779, 9.286, 14.039], [8.476, 5.266, 10.692], [9.976, 4.324, 5.783], [4.895, 9.647, 8.503], [7.15, 6.618, 8.416], [6.222, 2.207, 5.622], [5.574, 2.475, 12.321], [1.115, 7.624, 10.574], [7.487, 4.775, 5.35], [0.604, 3.731, 7.907], [3.409, 4.463, 6.342], [5.507, 8.925, 7.185], [6.265, 3.812, 5.908], [6.469, 3.093, 11.092], [2.406, 0.197, 15.109], [0.049, 7.833, 8.205], [8.135, 10.327, 12.66], [2.859, 7.511, 6.803], [8.779, 3.49, 13.538], [9.984, 9.557, 6.204], [4.912, 10.362, 12.856], [9.77, 0.587, 6.696], [9.328, 3.727, 21.454], [2.335, 8.978, 21.461], [7.578, 10.392, 21.939], [4.078, 1.332, 23.468], [0.47, 2.395, 19.528], [3.747, 0.848, 16.668], [2.379, 3.298, 19.372], [5.83, 2.479, 23.042], [5.516, 1.781, 17.379], [0.618, 7.678, 19.757], [4.083, 9.023, 23.419], [9.435, 8.746, 19.336], [4.139, 9.705, 19.725], [2.331, 6.256, 21.651], [7.581, 6.583, 23.463], [4.098, 4.859, 19.818], [7.58, 5.142, 21.938], [2.33, 3.728, 21.457], [2.49, 4.626, 17.842], [5.833, 3.725, 21.455], [4.079, 10.391, 21.943], [6.752, 3.33, 15.52], [9.33, 8.976, 21.457], [7.362, 6.111, 18.066], [0.581, 6.583, 23.466], [5.828, 1.005, 21.654], [7.58, 1.333, 23.464], [2.499, 9.643, 17.391], [9.855, 7.361, 15.642], [9.62, 5.787, 14.507], [9.329, 2.48, 23.039], [4.081, 3.774, 23.413], [1.101, 8.395, 15.22], [2.332, 7.727, 23.043], [2.33, 1.006, 21.653], [0.579, 1.334, 23.466], [4.082, 6.581, 23.464], [9.263, 10.274, 18.048], [5.448, 7.081, 18.537], [6.424, 9.596, 17.61], [0.58, 10.393, 21.942], [4.08, 5.142, 21.937], [0.784, 6.188, 18.252], [7.487, 10.21, 19.817], [5.65, 3.407, 19.384], [2.428, 6.79, 14.724], [0.579, 4.842, 19.787], [2.717, 7.078, 18.617], [4.059, 2.286, 19.619], [5.831, 7.728, 23.039], [2.33, 2.479, 23.041], [0.579, 9.024, 23.417], [5.977, 8.814, 19.394], [2.181, 1.762, 17.777], [7.485, 4.898, 19.798], [9.33, 1.003, 21.651], [2.313, 8.903, 19.305], [5.828, 8.977, 21.454], [7.524, 0.922, 17.908], [7.768, 7.603, 19.365], [5.831, 6.254, 21.649], [0.702, 10.247, 19.63], [7.578, 9.025, 23.414], [1.047, 6.199, 16.247], [7.58, 3.776, 23.415], [7.429, 2.42, 19.318], [0.577, 3.775, 23.412], [0.58, 5.143, 21.939], [9.331, 7.728, 23.042], [9.331, 6.255, 21.652], [7.68, 7.411, 16.438], [9.221, 3.657, 19.286], [10.181, 8.4, 12.73], [9.976, 7.704, 17.631], [1.295, 2.494, 14.679], [8.876, 9.024, 14.804], [0.703, 7.589, 11.983], [6.239, 8.537, 14.145], [1.663, 6.465, 12.708], [2.86, 3.203, 13.887], [5.545, 2.696, 16.019], [4.103, 2.396, 15.345], [10.803, 1.077, 18.075], [4.044, 5.838, 17.822], [3.908, 6.645, 16.216], [1.876, 9.463, 15.964], [7.58, 0.464, 15.886], [7.033, 9.202, 15.728], [7.723, 3.302, 14.502], [5.721, 4.713, 17.728], [9.298, 2.252, 17.72], [9.227, 5.171, 17.93], [3.128, 4.262, 12.241], [10.765, 0.617, 16.221]]}, "run_times": ["melt and quench of 2 cells with the learned potential PET-MAD, 64 runs (166 atoms): 3,505 to 8,430 s each on 4 vCPUs (AMD EPYC).", "r²SCAN relaxation, 128 runs (166 atoms): 115 to 928 s each on 16 vCPUs (AMD EPYC, Intel Xeon).", "HSE06 single point, 4 runs (166 atoms): 408 to 660 s each on 16 vCPUs (AMD EPYC, Intel Xeon)."]}